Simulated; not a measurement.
{"material": "amorphous Ge₅₀Se₅₀", "family": "selector and phase-change alloys", "design": {"base": "Ge", "second": "Se", "second_percent": 50, "third": null, "third_percent": 0, "fourth": null, "fourth_percent": 0}, "nominal_atomic_percent": {"Ge": 50.0, "Se": 50.0}, "method": "One cell of this glass, which learned potentials quenched from the melt and DFT then relaxed. One cell's values scatter about the glass's. The melts were cooled under a load, which was chosen to bring six trial glasses near their measured densities. So fast a quench leaves more disorder than a real glass has, and the composition may really crystallise or unmix. VASP then calculated the cells in r²SCAN+rVV10 at one k-point, without spin. A cell counts as relaxed if no force is over 0.15 eV/Å. A learned potential proposes how the ions follow a strain or a field, and directions in which it slides are pinned. That can leave one cell's modulus a fifth too high. The moduli are Voigt's averages, an upper bound. Neighbours are counted within 0.4 Å of the sum of their covalent radii but not across four-membered rings, and their means are over the atoms. The mean bond length averages each kind of bond's median. The formation energy is from the elements' crystals and molecules, whose runs had their own cutoff and k-meshes, with no correction. The electrons' responses are plain r²SCAN's. The spectrum is of independent electrons on a finer mesh, with the empty bands raised by HSE06's shift. Tauc's line is fitted where α is 100,000 to 400,000 per cm. The index is at 1550 nm, from that spectrum alone. The index leaves out the defects' absorption, below the Tauc gap or under 0.25 eV in r²SCAN. A nearly gapless cell's index can be a fifth from the others'.", "check_against_measurements": {"summary": "Against measurements on chalcogenide films and glasses, this method's mean error, and its root-mean-square error in a change, were: density 3% low and 4% (32 cases, and 1 with no value); Young's modulus 14% low and 20% (32 cases); index 7% high and 11% (18 cases); dielectric constant κ 4% high and 24% (8 cases, and 2 with no value); Tauc gap 22% low and 29% (27 cases). Over amorphous materials of all sorts, they were 1% high and 2% for 50 bond lengths, and 1% high and 13% for 53 coordination numbers. Between like materials the Tauc gap did no better than predicting no change. There were too few cases to judge dielectric constant κ. No formation energy or thermal conductivity was compared.", "properties": {"density": {"bar": "met", "least_change_taken_as_resolved": "10%"}, "Young's modulus": {"bar": "missed, with an error in a change of 20%, against a bar of 13% and 44% for predicting no change", "least_change_taken_as_resolved": "22%"}, "refractive index": {"bar": "missed, with an error in a change of 11%, against a bar of 3.5% and 22% for predicting no change", "least_change_taken_as_resolved": "13%"}, "mean bond length": {"bar": "missed, with an error in a change of 2.7% among films, against a bar of 2% and 22% for predicting no change", "least_change_taken_as_resolved": "4%"}, "mean coordination number": {"bar": "missed, with an error in a change of 13% (15% among films), against a bar of 10% and 69% for predicting no change", "least_change_taken_as_resolved": "17%"}}, "failed": {"Tauc gap, between like materials": "an error in a change of 29%, against a bar of 9% and 24% for predicting no change"}}, "atoms_in_the_cell": {"Ge": 50, "Se": 50}, "density_g_per_cm3": 4.799, "youngs_modulus_gpa": 32.359, "mean_coordination": 3.0, "mean_bond_length_angstrom": 2.481, "formation_energy_ev_per_atom": -0.113, "bulk_modulus_gpa": 23.934, "shear_modulus_gpa": 12.693, "failures": [], "structure_from_the_learned_potential": {"cubic_cell_side_angstrom": 13.79, "positions_angstrom": {"Ge": [[2.479, 2.963, 8.908], [13.77, 4.547, 0.829], [3.306, 2.242, 1.488], [5.271, 11.845, 1.472], [13.228, 11.981, 11.992], [2.228, 7.928, 8.792], [0.942, 1.972, 10.756], [12.755, 1.149, 9.525], [5.055, 7.431, 1.078], [13.365, 4.597, 3.327], [9.598, 2.962, 0.263], [1.333, 4.303, 5.268], [0.703, 12.892, 7.298], [8.092, 3.707, 12.123], [12.943, 2.156, 1.048], [3.225, 5.897, 7.597], [13.321, 10.655, 7.259], [12.796, 10.081, 1.003], [0.923, 9.831, 11.674], [8.214, 8.001, 8.02], [4.789, 8.624, 3.643], [10.736, 10.984, 7.154], [3.954, 2.123, 6.995], [2.902, 5.508, 11.954], [11.529, 4.518, 11.267], [0.244, 10.029, 4.94], [6.13, 12.119, 7.301], [8.885, 0.399, 10.429], [2.57, 10.544, 13.689], [3.215, 11.167, 10.144], [3.894, 13.444, 7.0], [5.936, 3.825, 13.427], [0.53, 6.865, 3.536], [10.238, 3.115, 2.8], [8.486, 6.3, 13.133], [6.513, 4.175, 5.378], [8.534, 9.676, 0.783], [6.232, 0.135, 12.766], [9.689, 5.054, 7.78], [6.807, 1.847, 2.638], [11.366, 9.063, 11.161], [11.149, 6.698, 10.088], [7.169, 10.591, 10.963], [8.408, 12.83, 8.332], [10.65, 2.306, 10.186], [5.39, 9.658, 7.383], [10.511, 10.779, 3.676], [7.317, 12.356, 4.607], [1.037, 0.061, 12.481], [2.469, 9.67, 3.583]], "Se": [[4.239, 2.232, 12.889], [1.619, 8.203, 1.865], [9.177, 12.562, 2.935], [2.468, 6.422, 4.929], [2.391, 13.304, 9.053], [8.511, 12.508, 12.146], [6.062, 8.297, 9.222], [1.007, 0.618, 1.02], [5.506, 0.198, 3.721], [2.892, 7.94, 11.078], [2.356, 4.47, 1.337], [7.605, 7.384, 1.51], [11.525, 11.819, 13.594], [0.125, 4.096, 11.657], [10.661, 9.017, 2.021], [10.099, 13.249, 6.703], [8.735, 6.14, 9.763], [2.762, 11.644, 2.168], [11.666, 6.358, 7.764], [8.428, 2.416, 4.317], [11.931, 1.482, 3.139], [5.728, 3.92, 2.085], [13.347, 1.18, 7.192], [6.912, 1.715, 10.866], [3.975, 4.587, 9.832], [9.619, 9.609, 5.541], [2.191, 12.844, 5.404], [9.835, 2.741, 7.897], [5.532, 12.196, 9.815], [5.321, 6.024, 12.602], [10.873, 5.28, 13.507], [9.142, 10.6, 9.121], [7.897, 0.84, 0.826], [13.758, 8.993, 9.031], [12.176, 12.65, 9.938], [1.026, 4.563, 7.738], [3.041, 2.687, 4.868], [5.629, 7.927, 5.768], [9.168, 8.565, 12.322], [6.202, 2.792, 7.375], [6.368, 10.465, 3.202], [12.667, 11.791, 3.949], [12.719, 8.08, 4.768], [8.271, 5.828, 6.085], [3.011, 9.949, 7.665], [4.94, 9.732, 13.599], [11.272, 1.442, 13.245], [13.098, 8.314, 12.822], [11.049, 5.125, 3.782], [3.167, 12.698, 12.514]]}}, "structure_relaxed_by_dft": {"cubic_cell_side_angstrom": 13.791, "positions_angstrom": {"Ge": [[2.47, 3.023, 8.89], [0.043, 4.449, 0.746], [3.263, 1.911, 1.471], [5.311, 11.72, 1.425], [13.171, 11.992, 12.025], [2.237, 7.965, 8.759], [0.948, 1.938, 10.677], [12.755, 1.036, 9.473], [5.054, 7.294, 1.311], [13.321, 4.625, 3.195], [9.495, 2.958, 0.264], [1.358, 4.272, 5.158], [0.827, 12.828, 7.265], [7.984, 3.758, 12.114], [12.893, 2.13, 0.963], [3.204, 5.899, 7.59], [13.359, 10.657, 7.146], [12.87, 10.068, 0.934], [0.892, 9.799, 11.642], [8.126, 8.191, 8.111], [4.836, 8.677, 3.675], [10.805, 10.583, 7.415], [4.024, 2.259, 7.009], [2.839, 5.613, 11.994], [11.449, 4.486, 11.204], [0.332, 10.067, 4.878], [6.124, 12.112, 7.498], [8.831, 0.495, 10.33], [2.429, 10.518, 0.008], [3.227, 11.194, 10.2], [4.05, 13.567, 6.974], [5.851, 3.82, 13.457], [0.606, 6.843, 3.486], [10.199, 3.182, 2.76], [8.484, 6.313, 13.191], [6.578, 4.247, 5.327], [8.518, 9.675, 0.792], [6.145, 0.225, 12.71], [9.671, 5.16, 7.702], [6.777, 1.853, 2.677], [11.338, 9.07, 11.148], [11.13, 6.705, 10.063], [7.099, 10.822, 11.301], [8.458, 12.698, 8.388], [10.672, 2.298, 10.018], [5.352, 9.672, 7.407], [10.599, 10.838, 3.704], [7.414, 12.353, 4.702], [1.03, 0.04, 12.44], [2.504, 9.649, 3.582]], "Se": [[4.16, 2.218, 12.843], [1.79, 8.076, 1.82], [9.188, 12.602, 2.988], [2.526, 6.419, 4.91], [2.493, 13.321, 9.016], [8.579, 12.739, 12.152], [5.946, 8.33, 9.28], [0.962, 0.538, 1.01], [5.581, 0.19, 3.882], [2.914, 7.996, 11.084], [2.323, 4.166, 1.547], [7.675, 7.351, 1.6], [11.446, 11.718, 13.613], [0.054, 4.079, 11.527], [10.73, 9.092, 1.985], [10.185, 12.942, 6.829], [8.69, 6.198, 9.72], [2.804, 11.657, 2.209], [11.629, 6.496, 7.71], [8.447, 2.446, 4.315], [11.869, 1.497, 3.057], [5.685, 3.919, 2.111], [13.361, 1.071, 7.141], [6.847, 1.79, 10.804], [3.921, 4.682, 9.881], [9.757, 9.515, 5.458], [2.366, 12.893, 5.404], [9.955, 2.838, 7.734], [5.509, 12.317, 9.921], [5.274, 6.015, 12.621], [10.885, 5.266, 13.473], [8.835, 10.559, 9.498], [7.809, 0.836, 0.822], [13.765, 8.928, 8.882], [12.066, 12.576, 9.959], [0.975, 4.542, 7.64], [3.167, 2.732, 4.843], [5.631, 7.937, 5.806], [9.107, 8.555, 12.304], [6.271, 2.96, 7.39], [6.446, 10.458, 3.257], [12.759, 11.866, 3.901], [12.81, 8.117, 4.651], [8.311, 5.897, 5.964], [3.003, 9.991, 7.617], [4.806, 9.592, 13.784], [11.19, 1.479, 13.145], [13.096, 8.248, 12.777], [11.028, 5.228, 3.68], [3.147, 12.636, 12.545]]}}, "run_times": ["melt and quench on a learned NEP in LAMMPS, and an anneal on PET-MAD-S 1.6, 6 runs (100 atoms): 1,397 to 1,467 s each on 4 vCPUs (AMD EPYC).", "r²SCAN+rVV10 relaxation in VASP, 6 runs (100 atoms): 383 to 1,181 s each on 16 vCPUs (AMD EPYC, Intel Xeon).", "r²SCAN response to a field in VASP, 4 runs (100 atoms): 1,326 to 2,323 s each on 16 vCPUs (AMD EPYC, Intel Xeon).", "r²SCAN+rVV10 force constants in VASP, 4 runs (100 atoms): 348 to 622 s each on 16 vCPUs (AMD EPYC, Intel Xeon).", "r²SCAN+rVV10 elastic constants in VASP, 6 runs (100 atoms): 581 to 1,309 s each on 16 vCPUs (Intel Xeon).", "HSE06 levels in VASP, 4 runs (100 atoms): 147 to 205 s each on 16 vCPUs (AMD EPYC, Intel Xeon).", "r²SCAN optical spectrum in VASP, 4 runs (100 atoms): 354 to 462 s each on 16 vCPUs (AMD EPYC, Intel Xeon)."]}